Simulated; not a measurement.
{"formula": "Li2LaNpTe4", "space_group": "P2/m", "property": "band gap", "method": {"name": "HSE06, without phonons or spin–orbit coupling", "program": "dft", "known_error": "We have no test on such magnets, and in our tests on four magnetic dioxides of actinides HSE06 missed the measured gap by 0.3 eV on average."}, "notes": ["Whether the gap is direct is judged in the zone of the magnetic cell, which is twice as large as the crystal's primitive cell and folds its bands.", "Spin–orbit coupling, which is left out, splits a partly filled f shell, and may change this gap markedly.", "The remaining notes are on the crystal's structure and ground state.", "A partly filled 5f shell has several states in r²SCAN, and a calculation can end in one that is up to 0.1 eV per atom above the lowest, with another gap and another ranking of the magnetic orders.", "The ground state's moments on neptunium are the spins alone, without the orbital moments that spin–orbit coupling brings. The real moments on neptunium, and their order, may be quite different, or they may vanish.", "r²SCAN+rVV10 can choose the wrong magnetic order, or give one to a crystal that really has none."], "structure": {"cell": {"a": 7.496, "b": 4.485, "c": 7.782, "beta": 110.1}, "sites": [["Li", "1a", 0, 0, 0], ["Li", "1f", 0, 0.5, 0.5], ["La", "1e", 0.5, 0.5, 0], ["Np", "1g", 0.5, 0, 0.5], ["Te", "2m", 0.2365, 0, 0.741], ["Te", "2n", 0.2386, 0.5, 0.2506]], "relaxed_in": "r²SCAN+rVV10", "starting_structure": "a calculated one from the Alexandria database"}, "values": {"band_gap_eV": 1.49, "gap_type": "direct", "least_direct_gap_eV": 1.49, "band_gap_with_spin_orbit_eV": null}, "ground_state": {"method": "r²SCAN+rVV10", "program": "dft", "energy_above_hull_meV_per_atom": 16, "band_gap_eV": 1.02, "band_gap_with_spin_orbit_eV": 0.81, "magnetic_order": "antiferromagnetic"}, "notes_on_the_results": {"notes": ["HSE06 with spin–orbit coupling isn't set up here for magnets. The change that the coupling makes in r²SCAN+rVV10 would leave a gap of 1.28 eV, but what it does to this partly filled shell there needn't hold in HSE06."]}, "run_times": {"this_property": ["HSE06 single point with band energies (16 atoms, 20 k-points, bands at 6 k-points, spin-polarised): 21 min on 16 vCPUs (Intel Xeon).", "HSE06 single point with band energies (16 atoms, 20 k-points, bands at 6 k-points, spin-polarised): 10 min on 32 vCPUs (Intel Xeon).", "PBEsol+U single point, 2 runs (16 atoms, 6 k-points, spin-polarised): 27 to 79 s each on 4 vCPUs (Intel Xeon).", "PBEsol+U search for the lowest filling of the orbitals (16 atoms, 6 k-points, spin-polarised, light settings): 4.7 min on 4 vCPUs (Intel Xeon).", "Together these used 11 vCPU-hours."]}}